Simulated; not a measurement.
{"formula": "La2Zn5Sn", "space_group": "Cmcm", "property": "relaxed structure and formation energy", "method": {"name": "r²SCAN", "program": "dft", "known_error": "On alloys and other crystals with few anions or none in our tests, it missed measured formation enthalpies by 0.05 eV per atom and volumes by 1.5% on average. Its competing phases and elements may have used one too. Put on one zero, their energies agreed within 0.13 meV per atom in nine of ten, but about one magnetic run in fifty ended in another state."}, "notes": ["A learned potential took the relaxation's first steps, and DFT finished it. No distortion of lower symmetry was looked for, except any that an order of spins or orbitals brings, so the crystal may be unstable against one.", "The values with spin–orbit coupling rest on a further run, with no atom moved. All the others leave it out.", "The hull is built from a list of measured and predicted phases of these elements, in the same method. Most of those were relaxed by a learned potential and then loosely by DFT, which in a few left the potential's cell as it was.", "The states at the Fermi level are averaged over about 0.1 eV.", "A label such as La1 counts that element's sites, in the structure's order.", "The formation energy is relative to double hcp La, hcp Zn and grey Sn.", "Our list of phases has no other structure of this formula, so none was compared.", "r²SCAN puts grey tin, the reference for Sn, about 0.1 eV per atom too far below white tin, the metal (against the real difference in Mehl et al., arXiv:2010.07168). So a metal's formation energy can be about 0.1 eV too high for each Sn atom, as our fit to measured intermetallics also finds, with a wide scatter. That changes its energy above the hull only where elemental Sn is a competing phase."], "structure": {"cell": {"a": 4.541, "b": 16.719, "c": 9.099}, "sites": [["La", "4a", 0, 0, 0], ["La", "4c", 0, 0.2079, 0.25], ["Zn", "4c", 0, 0.3971, 0.25], ["Zn", "8f", 0, 0.1847, 0.6096], ["Zn", "8f", 0, 0.3432, 0.5129], ["Sn", "4c", 0, 0.5573, 0.25]], "relaxed_in": "r²SCAN", "before_relaxation": {"source": "a measured one from the Crystallography Open Database", "space_group": "Cmcm", "cell": {"a": 4.551, "b": 16.753, "c": 9.134}, "sites": [["La", "4a", 0, 0, 0], ["La", "4c", 0, 0.2064, 0.25], ["Zn", "4c", 0, 0.3979, 0.25], ["Zn", "8f", 0, 0.1852, 0.6087], ["Zn", "8f", 0, 0.3441, 0.5152], ["Sn", "4c", 0, 0.5568, 0.25]]}}, "values": {"formation_energy_eV_per_atom": -0.521, "energy_above_hull_meV_per_atom": 1, "cohesive_energy_eV_per_atom": 2.83, "band_gap_eV": 0.0, "states_at_fermi_level_per_eV_per_atom": 0.47, "unenhanced_sommerfeld_coefficient_mJ_per_K2_per_mol_of_atoms": 1.1, "density_g_per_cm3": 6.96, "volume_Å3_per_atom": 21.59, "magnetic_order": "none", "formation_energy_with_spin_orbit_eV_per_atom": -0.522, "band_gap_with_spin_orbit_eV": 0.0, "states_at_fermi_level_with_spin_orbit_per_eV_per_atom": 0.47, "dimensions_of_bonding": 3, "is_polar": false, "nearest_neighbours_Å": {"Zn–Zn": 2.56, "Zn–Sn": 2.68, "La–Zn": 3.16}, "neighbours": {"La1": "10 Zn (2 at 3.25, 4 at 3.47 and 4 at 3.65 Å) and 4 Sn at 3.35 Å", "La2": "13 Zn (5 at 3.16, 4 at 3.25 and 4 at 3.29 Å) and 2 Sn at 3.39 Å", "Zn1": "6 Zn (2 at 2.56 and 4 at 2.94 Å), 1 Sn at 2.68 Å and 5 La (1 at 3.16 and 4 at 3.65 Å)", "Zn2": "6 Zn at 2.56 to 2.94 Å and 4 La (2 at 3.16, 1 at 3.25 and 1 at 3.29 Å)", "Zn3": "4 Zn (1 at 2.56, 2 at 2.57 and 1 at 2.79 Å), 1 Sn at 2.72 Å and 5 La (2 at 3.25, 1 at 3.29 and 2 at 3.47 Å)", "Sn": "3 Zn (1 at 2.68 and 2 at 2.72 Å) and 6 La (4 at 3.35 and 2 at 3.39 Å)"}, "lowest_mixture_of_other_formulas": [{"formula": "LaZn4", "space_group": "Cmcm", "share_of_atoms": 0.625, "formation_energy_eV_per_atom": -0.372, "structure_is_from": "the Materials Project"}, {"formula": "LaZnSn", "space_group": "P6_3/mmc", "share_of_atoms": 0.375, "formation_energy_eV_per_atom": -0.77, "structure_is_from": "the Materials Project"}], "energy_above_that_mixture_meV_per_atom": 1}, "measured": ["Measured at 200 K: a = 4.551 Å, b = 16.753 Å and c = 9.134 Å (Suen and Bobev, Inorganic Chemistry, 2013; COD 4335662). The relaxed volume is 0.8% smaller. In the measured cell, the relaxed fractional coordinates put every atom within 0.03 Å of its measured place.", "Measured: volume 21.76 Å³/atom (200 K, diffraction)."], "notes_on_the_results": {"notes": ["The relaxed crystal is itself among the listed phases, one from the Materials Project, and the Materials Project or the COD lists a sample in its space group.", "No lower state came from starting with parallel or opposed spins."]}, "run_times": {"relaxation_and_ground_state": ["r²SCAN single point, 3 runs (16 atoms): from 17 s (120 k-points, light settings) to 26 s (45 k-points, spin-polarised) on 4 vCPUs (AMD EPYC), summing to 60 s.", "r²SCAN single point, 9 runs: from 9 s (16 atoms, 120 k-points, spin-polarised, light settings) to 30 s (32 atoms, 72 k-points, spin-polarised, light settings) on 16 vCPUs (AMD EPYC), summing to 2.6 min.", "r²SCAN relaxation (16 atoms, 108 k-points, 5 steps): 19 s on 16 vCPUs (AMD EPYC).", "r²SCAN single point with band energies (16 atoms, 144 k-points, bands at 142 k-points): 25 s on 16 vCPUs (AMD EPYC).", "r²SCAN single point with density of states (16 atoms, 80 k-points, 640-point k-mesh for the density of states): 13 s on 16 vCPUs (AMD EPYC).", "r²SCAN+SOC single point with density of states (16 atoms, 80 k-points, 640-point k-mesh for the density of states): 80 s on 16 vCPUs (AMD EPYC).", "Together these used 82 vCPU-minutes."]}}